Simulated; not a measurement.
{"formula": "Sc5Pd4Si6", "space_group": "Immm", "property": "orbital make-up of the electronic states", "method": {"name": "r²SCAN, with Löwdin's projections of the states", "program": "our DFT code", "known_error": "In our tests on 61 crystals, our DFT code and VASP agreed within 0.05 eV on a centre and 1 point on a share nine times in ten, but another choice of orbitals often changes a share by 10 to 60% of itself, and typically moves a centre by 0.1 eV, or by 0.3 for an early metal's d and 0.7 for a metal's p."}, "notes": ["Our DFT code projects the states on free atoms' orbitals, made orthogonal by Löwdin's method, and our own script averages over energy, so counts and shares are approximate.", "A shell's centre is the mean energy of the middle 80% of its filled states, over all its element's atoms, and its marks are the means around their 10% and 90% points. Its count includes its share of the bonds, so a formally empty shell has one too.", "Energies are from the Fermi level, and states are counted down to −12 eV, or −17 for Sc 3d and Si 3p. A shell may have gaps between its marks, so its centre is a mean and needn't be a level. Weight in a distant band can pull a mark far out, and the centre too.", "Densities of states are of both spins, and are converged to about 5%, except beside narrow peaks and in dips. Those at the Fermi level are averaged over about 0.1 eV, so beside a steep edge they take in its tail.", "The rest of the states lies in shells that aren't named, such as most elements' outer s, or in no orbital, as between the atoms. Most metals' empty p shells aren't projected on, so their neighbours' counts and shares take in part of that weight.", "The d shell of Sc is wide enough to take in part of the neighbours' states, so its weight in the filled states and at the Fermi level can be too high."], "values": {"filled_shells": {"Sc 3d": {"electrons_per_atom": 1.9, "centre_eV": -2.2, "lower_mark_eV": -6.4, "upper_mark_eV": -0.4}, "Pd 4d": {"electrons_per_atom": 9.3, "centre_eV": -4.05, "lower_mark_eV": -5.6, "upper_mark_eV": -2.2}, "Si 3p": {"electrons_per_atom": 3.1, "centre_eV": -3.42, "lower_mark_eV": -6.5, "upper_mark_eV": -0.9}}, "states_at_the_fermi_level_per_eV_per_atom": 0.3, "mean_states_per_eV_per_atom_in_ranges_from_the_fermi_level": {"−1.5 to 0 eV": 0.47, "−0.3 to 0 eV": 0.26, "0 to 0.3 eV": 0.24, "0 to 1.5 eV": 0.4}, "shares_at_the_fermi_level_percent": {"Sc 3d": 60, "Si 3p": 20, "Pd 4d": 10, "the rest": 10}, "states_at_the_fermi_level_per_eV_per_atom_of_its_element": {"Sc 3d": 0.53, "Pd 4d": 0.12, "Si 3p": 0.15}}, "structure": {"cell": {"a": 3.983, "b": 9.466, "c": 13.207}, "sites": [["Sc", "2a", 0, 0, 0], ["Sc", "4h", 0, 0.1714, 0.5], ["Sc", "4i", 0, 0, 0.2724], ["Pd", "8l", 0, 0.2674, 0.1687], ["Si", "4j", 0.5, 0, 0.4114], ["Si", "8l", 0, 0.3761, 0.3532]], "relaxed_in": "r²SCAN", "starting_structure": "a measured one from the Crystallography Open Database"}, "ground_state": {"method": "r²SCAN", "program": "our DFT code", "energy_above_hull_meV_per_atom": 0, "magnetic_order": "none"}, "notes_on_the_results": {"notes": ["Within 1.5 eV of the Fermi level the density of states, per eV and atom and averaged over about 0.1 eV, is highest (0.67) at −1.35 eV. Within 1.5 eV of the Fermi level it is lowest (0.20) at +0.25 eV."]}, "run_times": {"this_property": ["Our DFT code, r²SCAN single point with density of states (15 atoms, 10×10×10 k-mesh, 18×18×18 k-mesh for the density of states): 1.8 min on 16 vCPUs (AMD EPYC)."]}}